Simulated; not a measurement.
{"formula": "LaBiF6", "space_group": "Amm2", "property": "second-order optical susceptibility", "method": {"name": "r²SCAN perturbation theory to third order, for the electrons at low frequency with the ions held", "program": "The DFT code, with our own scripts for the figures over directions", "known_error": "In our tests on 17 crystals with gaps over 1.5 eV in r²SCAN, a main entry was typically 15% from the one measured with infrared light and at worst 3 times it, in NaNO₂, and small entries were far rougher."}, "notes": ["The response has local fields but no excitons, and keeps r²SCAN's own gap, which is about 5.7 eV on its k-mesh, though a mesh can miss the band edges.", "d is half of χ⁽²⁾, in Voigt's notation with x, y and z along a, b and c. Symmetry, and Kleinman's at low frequency, gives the entries that aren't listed, and all change sign in the inverted crystal.", "A powder's d is Kurtz and Perry's root mean square over orientations, which ignores phase matching. The largest d is a size, without its sign.", "Miller's ratio is the powder's d over the cube of the mean linear susceptibility.", "If spin–orbit coupling, which this response leaves out, makes the real gap narrower than r²SCAN's is without it, the electrons' response is probably larger.", "Where a cation has a lone pair, as Pb, Bi and Sn can, r²SCAN can greatly overstate the polar distortion, as it did in PbTiO₃ and Sn₂P₂S₆.", "The tests that give the known error had no compound of Bi.", "The remaining notes are on the crystal's structure and ground state.", "Without spin–orbit coupling, the gap in r²SCAN of a compound of Pb, Bi or Po can be far wider than the real one, as it is in PbTe and Bi₂Te₃.", "With spin–orbit coupling a gap in r²SCAN is usually too narrow, so it needn't be nearer the real one than the gap without."], "caution": "Some of these results are doubtful; see the notes after them.", "structure": {"cell": {"a": 7.31, "b": 3.891, "c": 7.818}, "sites": [["La", "2a", 0, 0, 0], ["Bi", "2b", 0.5, 0, 0.4684], ["F", "2a", 0, 0, 0.6919], ["F", "2b", 0.5, 0, 0.752], ["F", "4c", 0.1796, 0, 0.3885], ["F", "4c", 0.3282, 0, 0.0594]], "relaxed_in": "r²SCAN", "starting_structure": "a calculated one, made by putting other elements into a structure from the Materials Project or the Crystallography Open Database and relaxing it with the learned potential PET-OMat"}, "values": {"powder_d_pm_per_V": 0.61, "largest_d_with_pump_and_harmonic_polarised_alike_pm_per_V": 0.79, "light_polarised_for_that_d": "at θ = 58° from z and φ = 0° from x", "d_pm_per_V": {"d31": -0.75, "d32": -0.54, "d33": 0.43}, "refractive_indices_for_light_polarised": {"along a": 1.751, "along b": 1.778, "along c": 1.703}, "miller_ratio_pm_per_V": 0.071}, "ground_state": {"method": "r²SCAN", "program": "dft", "energy_above_hull_meV_per_atom": 22, "magnetic_order": "none"}, "notes_on_the_results": {"notes": ["A vibration at Γ is imaginary, at 27i cm⁻¹, so in r²SCAN the crystal would distort, unless zero-point motion or heat holds it. The values are for the structure as it stands."]}, "run_times": {"this_property": ["r²SCAN DFPT Raman tensors and χ⁽²⁾ with their ground state (8 atoms, 48 k-points, 108-point k-mesh for the density and further k-points of its own for the field's response): 26 s on 16 vCPUs (AMD EPYC)."]}}